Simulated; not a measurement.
{"formula": "SrCrO4", "space_group": "P2_1/c", "property": "relaxed structure and ground state", "method": {"name": "r²SCAN", "program": "dft", "in_general": "The crystal is relaxed with density functional theory in a plane-wave PAW code, using r²SCAN, a meta-GGA functional, with spin. DFT starts from a learned potential's guess (PET-MAD or PET-OMat) where that lies near the starting structure, and from the starting structure too where the guess goes far. A few collinear magnetic orders are tried wherever a moment survives, and the relaxation keeps the starting symmetry unless such an order lowers it. All this is at 0 K, for perfectly ordered crystals, without zero-point energy, spin–orbit coupling, a Hubbard U or long-range dispersion forces."}, "values": {"volume_Å3_per_atom": 14.32, "density_g_per_cm3": 3.94, "formation_energy_eV_per_atom": -2.553, "cohesive_energy_eV_per_atom": 5.33, "band_gap_eV": 3.12, "least_direct_gap_eV": 3.15, "magnetic_order": "none"}, "structure": {"cell": {"a": 6.734, "b": 7.392, "c": 8.595, "beta": 126.57}, "sites": [["Sr", "4e", 0.1709, 0.1578, 0.2731], ["Cr", "4e", 0.3119, 0.6652, 0.1971], ["O", "4e", 0.1199, 0.6618, 0.6197], ["O", "4e", 0.2003, 0.5046, 0.2568], ["O", "4e", 0.33, 0.6019, 0.0238], ["O", "4e", 0.4071, 0.2202, 0.1217]], "relaxed_in": "r²SCAN", "starting_structure": "a measured one from the Crystallography Open Database", "before_relaxation": {"space_group": "P2_1/c", "cell": {"a": 6.741, "b": 7.375, "c": 8.591, "beta": 126.77}, "sites": [["Sr", "4e", 0.1699, 0.159, 0.2719], ["Cr", "4e", 0.3108, 0.6649, 0.1977], ["O", "4e", 0.1177, 0.6627, 0.6201], ["O", "4e", 0.2022, 0.5055, 0.2584], ["O", "4e", 0.3275, 0.6012, 0.0256], ["O", "4e", 0.4105, 0.2179, 0.1224]]}}, "measured": ["Measured at an unlisted temperature: a = 6.741 Å, b = 7.375 Å, c = 8.591 Å and β = 126.77° (Effenberger and Pertlik, Zeitschrift für Kristallographie, 1986; COD 9014695). The relaxed volume is 0.4% larger. In the measured cell, the relaxed fractional coordinates put every atom within 0.03 Å of its measured place."], "notes_on_the_results": {"notes": ["Relaxed SrCrO₄: space group P2_1/c, 24 atoms in the primitive cell, 14.32 Å³ per atom, 3.94 g/cm³", "Neighbours: Sr has 9 O at 2.58 to 2.93 Å [1 more O at 3.28 Å]. Cr has 4 O (2 at 1.63, 1 at 1.64 and 1 at 1.65 Å) [CrO₄ tetrahedron, angles 106 to 112°]. O1 has 1 Cr at 1.65 Å and 3 Sr (1 at 2.63, 1 at 2.71 and 1 at 2.93 Å). O2 has 1 Cr at 1.64 Å and 2 Sr at 2.58 and 2.61 Å. O3 has 1 Cr at 1.63 Å and 2 Sr at 2.59 and 2.74 Å. O4 has 1 Cr at 1.63 Å and 2 Sr at 2.58 and 2.63 Å. The shortest Sr–Cr distance is 3.34 Å.", "Formation energy: −2.553 eV per atom, from fcc Sr (space group Fm-3m, ferromagnetic in r²SCAN, unlike the real metal; the moments lower it by about 8 meV per atom), antiferromagnetic bcc Cr (space group Im-3m) and O₂ molecules.", "Magnetism: no moments survive from a start with parallel spins.", "Band gap (r²SCAN): 3.12 eV, indirect, from the zone-boundary point k = (0.5, 0, 0) to a point near k = (0.1, 0.17, 0.13). The least direct gap is 3.15 eV, at a point near k = (0.5, 0.09, 0). Here k is in the reciprocal axes of the conventional cell."]}, "run_times": {"this_calculation": ["The learned potential PET-OMat, first guess at the structure, which DFT may not use (24 atoms): 11 s on 4 vCPUs (AMD EPYC).", "r²SCAN single point, 2 runs (24 atoms): 10 s (36 k-points, spin-polarised) and 16 s (126 k-points) on 16 vCPUs (AMD EPYC).", "r²SCAN relaxation (24 atoms, 36 k-points, 6 steps): 12 s on 16 vCPUs (AMD EPYC).", "r²SCAN single point with band energies, 2 runs (24 atoms, 36 k-points): 8 s (bands at 46 k-points) and 11 s (bands at 90 k-points) on 16 vCPUs (AMD EPYC).", "r²SCAN single point with band energies (24 atoms, 36 k-points, bands at 8 k-points): 15 s on 4 vCPUs (AMD EPYC).", "Together these used 17 vCPU-minutes."]}}